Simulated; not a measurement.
{"formula": "AgSnNb2S4", "space_group": "P-3m1", "property": "Bader charges", "method": {"name": "r²SCAN, with Bader's analysis of the density", "program": "our DFT code", "known_error": "In our tests on over 100 crystals, our DFT code's and VASP's mean charges of an element differed by 0.01 e in the median, and by about 0.3 e at most, in perchlorates, where our DFT code's match a calculation with all the electrons."}, "notes": ["Sites are numbered by element in the order of the structure's list, and are given only where an element's atoms differ by 0.05 e or more.", "A Bader charge is not an oxidation state: in a salt it's usually smaller, and in an alloy it also counts how the atoms share the space.", "Our own script averages the atoms' charges, and gives any maximum of the density on a bond between two like atoms of a non-metal or metalloid to those atoms.", "Electrons between the atoms, as in an electride, count as an atom's unless the density has a maximum there.", "The values leave out spin–orbit coupling."], "values": {"mean_charges_e": {"Ag": 0.32, "Sn": 0.43, "Nb": 1.56, "S": -0.97}, "charges_of_unlike_sites_e": {"S1": -0.93, "S2": -1.0}, "mean_basin_volumes_Å3": {"Ag": 22.4, "Sn": 27.6, "Nb": 13.1, "S": 21.2}}, "structure": {"cell": {"a": 3.349, "c": 16.588}, "sites": [["Ag", "1a", 0, 0, 0], ["Sn", "1b", 0, 0, 0.5], ["Nb", "2d", "1/3", "2/3", 0.2371], ["S", "2c", 0, 0, 0.144], ["S", "2c", 0, 0, 0.3304]], "relaxed_in": "r²SCAN", "starting_structure": "a calculated one from the Open Quantum Materials Database"}, "ground_state": {"method": "r²SCAN", "program": "our DFT code", "energy_above_hull_meV_per_atom": 21, "magnetic_order": "none"}, "run_times": {"this_property": ["Our DFT code, r²SCAN single point with Bader charges (8 atoms, 576 k-points): 20 s on 4 vCPUs (AMD EPYC)."]}}